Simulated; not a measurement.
{"material": "amorphous SiO₂/largely crystalline HfO₂ with an oxide layer of 75% Nb and 25% Sr", "family": "dipole layers between amorphous silica and largely crystalline hafnia", "design": {"dopant": "Sr", "codopant": "Nb", "share": 75}, "added_cations_1e14_per_cm2": {"Nb": 5.44, "Sr": 1.81}, "method": "Learned potentials made this structure. NEP89 quenched the two films, and PET-MAD relaxed them, and then, with every mass set to 25 u, melted the middle of the stack at 5000 K, held it at 3200 K for 4.5 ps, cooled it to 1400 K in 9 ps and then to 100 K, and relaxed it. r²SCAN at 500 eV (PAW, Γ point, dipole correction) then relaxed it for up to 12 steps, towards 0.12 eV/Å. Atoms tagged 0 stayed where the potentials put them, and those tagged 2 moved as one body. The undoped stacks' and crystalline oxides' values were calculated beforehand in the DFT code, with the same PAW files. A threshold shift is the vacuum step of a blank, which is the same stack with a layer of HfO₂, less this stack's.", "check_against_measurements": "This method missed its check: for six elements, differences between mean shifts were 0.32 V off, where 0.25 was allowed and predicting no change gives 0.44. That supports a large change's direction, and not its size. The other quantities are unchecked. No measured shift was compared for Nb. Measured with Sr alone, in other stacks: the most negative of five caps of unknown dose (Kirsch et al., Applied Physics Letters, 2008), whose shifts were 0.25 to 0.6 V in size (Sivasubramani et al., VLSI Symposium 2007).", "limits": "There is no silicon channel, gate metal or fixed charge, and the layer was put at the interface by hand. The potentials have no explicit long-range electrostatics. PET-MAD's energies favour large dipoles more than r²SCAN's do, so it probably exaggerates differences between layers. The slab's free faces can set its gap. The melt's height is fixed by an assumed volume for each oxide, which the added thickness mostly repeats.", "note": "This is one small glass. Its step scatters from glass to glass by 0.6 to 1.2 V, depending on the layer, so only the mean of many is a prediction. A state's shares are as the DFT code divides it among the atoms, and another division would give other shares.", "zero_of_the_shifts": "The blank only adds HfO₂ to HfO₂, which should shift nothing, yet its vacuum step lies 0.26 ± 0.05 V from that of the stack with no layer, for an unknown cause. So the zero of these shifts is unsure by about that much, and those from the blank were mostly more negative than the measured ones.", "threshold_shift_of_all_cells_V": {"mean": -0.516, "standard_error": 0.071, "cells": 128, "mean_from_the_stack_with_no_layer": -0.252}, "r2SCAN": {"vacuum_step_hafnia_less_silica_eV": -1.492, "slab_gap_eV": 2.481, "highest_filled_state_shares": {"O": 0.94, "Si": 0.04, "Hf": 0.0, "Sr": 0.02, "Nb": 0.0}, "lowest_empty_state_shares": {"O": 0.33, "Si": 0.0, "Hf": 0.03, "Sr": 0.0, "Nb": 0.64}, "threshold_shift_V": 0.576, "largest_force_left_eV_per_angstrom": 0.067, "dopants": {"Nb": {"effective_coordination_number": 4.87, "oxygen_bond_angstrom": 1.932, "share_of_its_oxygens_on_Si": 0.19, "share_of_its_oxygens_on_Hf": 0.62}, "Sr": {"effective_coordination_number": 5.6, "oxygen_bond_angstrom": 2.518, "share_of_its_oxygens_on_Si": 0.54, "share_of_its_oxygens_on_Hf": 0.31}}, "Si_O_Si_bridges": 44, "oxygens_on_one_Si": 8, "O_O_bonds": 0}, "structure_from_the_learned_potentials": {"cell_angstrom": [10.5, 10.5, 30.0], "elements": "O O O O O O O O O O Si O O Si O Si O Si Si Si O O Si O Si Si O O O O O O O O O Si Si Si Si O O O O Si Si Si Si O O O O O O Si O Si Si Si O Si Si O O O Si O O O O O O O O O Hf O O Hf O O O O Hf Hf O Hf Hf O O O O O O O Hf Hf Hf O O O Hf O O O O Hf O O O O O Hf Hf O O O O Hf O O O Hf Hf O O Hf Hf O O O Hf O Hf O O Hf Hf O Hf O Hf O O O Sr Sr O O O O Nb O O O O Nb O Nb O O Nb O O Nb Nb O O O O", "tags": "1111110101100110011011001100011111101000000011001010110101000101010000002122121222221111211211111221122111122212122222112121221122222111112122111111111111111111111111111", "positions_angstrom": [[3.225, 3.615, 13.667], [3.102, 6.189, 13.414], [8.703, 9.789, 10.545], [0.774, 0.483, 10.493], [9.688, 5.346, 11.305], [8.568, 2.29, 15.144], [4.453, 9.65, 6.925], [6.314, 2.426, 14.368], [8.537, 1.467, 6.476], [8.377, 7.287, 10.426], [3.367, 5.039, 14.491], [7.376, 3.233, 5.164], [0.946, 4.693, 7.165], [1.759, 2.991, 13.223], [5.755, 0.34, 10.823], [6.876, 3.673, 9.087], [5.668, 2.308, 6.688], [6.24, 8.595, 13.665], [1.008, 2.124, 10.463], [7.638, 4.477, 6.204], [7.474, 4.756, 10.123], [7.018, 2.132, 9.51], [7.037, 1.801, 5.949], [3.736, 7.984, 8.984], [7.662, 3.368, 14.305], [10.049, 10.18, 9.711], [4.227, 7.091, 6.577], [0.634, 2.072, 6.757], [2.06, 8.692, 7.059], [4.873, 5.298, 15.07], [8.533, 10.292, 15.532], [4.306, 6.681, 11.049], [7.383, 8.601, 12.52], [10.11, 2.779, 11.0], [6.612, 7.4, 14.724], [10.15, 5.696, 7.189], [6.334, 6.016, 15.496], [1.544, 3.213, 7.495], [5.978, 0.838, 9.336], [6.539, 0.26, 5.572], [0.088, 8.867, 8.891], [5.784, 6.479, 8.554], [7.687, 3.846, 7.702], [4.573, 2.698, 7.814], [3.62, 7.334, 12.384], [5.031, 7.353, 9.732], [0.469, 8.68, 7.309], [9.09, 5.178, 6.064], [6.154, 8.39, 10.233], [5.279, 3.87, 8.729], [4.773, 8.234, 13.081], [10.352, 9.984, 6.533], [2.082, 2.344, 11.721], [7.614, 8.609, 10.919], [9.738, 0.863, 8.664], [9.806, 3.958, 12.077], [5.798, 6.813, 6.947], [8.742, 5.789, 10.084], [4.536, 1.378, 8.77], [9.944, 0.983, 7.063], [3.575, 8.362, 7.395], [2.349, 4.898, 15.752], [6.461, 5.6, 6.118], [8.443, 3.619, 12.911], [6.073, 9.755, 6.788], [6.118, 10.1, 14.26], [9.519, 5.755, 8.682], [6.605, 8.215, 6.636], [3.15, 3.108, 7.154], [6.627, 10.364, 8.204], [1.504, 2.949, 9.082], [10.481, 7.232, 6.792], [4.709, 1.324, 23.019], [7.999, 7.837, 18.748], [1.207, 8.045, 24.409], [1.204, 9.299, 22.826], [6.482, 7.914, 20.872], [6.456, 5.461, 23.308], [2.914, 2.654, 17.389], [1.209, 6.574, 23.021], [6.455, 4.086, 24.779], [8.203, 9.301, 22.826], [9.956, 5.462, 23.309], [4.709, 2.794, 24.41], [2.993, 7.843, 20.919], [1.503, 3.822, 20.73], [10.12, 0.955, 19.33], [0.75, 2.48, 19.497], [8.206, 6.576, 23.019], [4.98, 2.43, 18.972], [7.077, 1.663, 17.366], [1.21, 4.048, 22.829], [2.075, 4.7, 18.926], [6.488, 10.481, 21.132], [3.123, 6.492, 19.401], [1.233, 8.868, 20.806], [10.215, 1.188, 15.443], [2.958, 1.646, 24.836], [2.956, 4.087, 24.787], [10.013, 8.034, 17.342], [8.153, 4.01, 20.714], [9.952, 1.647, 24.836], [2.959, 6.897, 24.837], [6.454, 5.26, 21.112], [1.166, 7.305, 19.259], [6.358, 6.515, 19.298], [10.485, 5.3, 17.574], [6.456, 9.337, 24.784], [8.207, 1.329, 23.01], [4.707, 6.576, 23.017], [2.907, 10.273, 21.197], [9.954, 0.211, 23.31], [4.687, 3.748, 20.694], [6.455, 6.895, 24.836], [9.957, 6.897, 24.835], [4.713, 9.3, 22.824], [4.704, 4.049, 22.828], [2.956, 0.211, 23.309], [8.112, 5.293, 19.164], [8.532, 2.277, 19.707], [1.206, 1.324, 23.026], [4.61, 9.185, 20.674], [4.708, 8.045, 24.408], [4.874, 1.101, 16.285], [2.957, 9.338, 24.778], [8.207, 2.795, 24.405], [6.607, 1.316, 19.532], [6.446, 2.729, 20.974], [8.207, 4.053, 22.823], [6.461, 1.644, 24.833], [8.206, 8.046, 24.41], [9.955, 4.089, 24.78], [6.459, 0.209, 23.308], [4.73, 7.736, 19.15], [3.072, 2.682, 20.975], [9.716, 6.596, 18.961], [8.129, 8.996, 20.757], [9.768, 7.831, 20.741], [1.207, 2.797, 24.413], [6.341, 6.093, 17.087], [2.958, 5.459, 23.313], [9.952, 9.338, 24.781], [9.975, 10.48, 21.14], [9.997, 0.268, 17.336], [4.762, 1.195, 12.711], [5.284, 3.763, 17.065], [0.622, 4.141, 13.008], [4.869, 10.478, 19.066], [0.11, 10.337, 13.858], [8.213, 10.3, 19.1], [1.674, 9.384, 13.775], [6.729, 9.567, 16.898], [3.024, 5.266, 21.175], [2.786, 7.356, 17.452], [1.002, 9.817, 19.081], [1.495, 8.604, 17.421], [7.36, 4.798, 15.019], [6.852, 0.827, 15.713], [4.77, 5.138, 19.125], [2.29, 8.271, 12.268], [3.796, 1.031, 17.76], [1.178, 2.087, 14.383], [10.038, 4.893, 21.002], [1.344, 4.068, 17.213], [8.489, 9.381, 17.37], [2.565, 10.237, 17.216], [1.463, 8.566, 15.471], [0.253, 2.687, 16.755], [2.973, 0.056, 13.874]]}, "structure_after_r2SCAN": {"cell_angstrom": [10.5, 10.5, 30.0], "elements": "O O O O O O O O O O Si O O Si O Si O Si Si Si O O Si O Si Si O O O O O O O O O Si Si Si Si O O O O Si Si Si Si O O O O O O Si O Si Si Si O Si Si O O O Si O O O O O O O O O Hf O O Hf O O O O Hf Hf O Hf Hf O O O O O O O Hf Hf Hf O O O Hf O O O O Hf O O O O O Hf Hf O O O O Hf O O O Hf Hf O O Hf Hf O O O Hf O Hf O O Hf Hf O Hf O Hf O O O Sr Sr O O O O Nb O O O O Nb O Nb O O Nb O O Nb Nb O O O O", "tags": "1111110101100110011011001100011111101000000011001010110101000101010000002122121222221111211211111221122111122212122222112121221122222111112122111111111111111111111111111", "positions_angstrom": [[3.573, 3.508, 13.483], [3.385, 6.06, 13.452], [8.729, 9.793, 10.52], [0.831, 0.448, 10.457], [9.792, 5.356, 11.274], [9.008, 2.112, 15.04], [4.453, 9.65, 6.925], [6.725, 2.296, 14.391], [8.537, 1.467, 6.476], [8.39, 7.262, 10.358], [3.788, 4.854, 14.424], [7.376, 3.233, 5.164], [0.946, 4.693, 7.165], [2.05, 2.982, 13.058], [5.798, 0.324, 10.819], [6.876, 3.673, 9.087], [5.668, 2.308, 6.688], [6.522, 8.438, 13.682], [1.12, 2.071, 10.429], [7.638, 4.477, 6.204], [7.512, 4.72, 10.145], [7.014, 2.131, 9.499], [7.037, 1.801, 5.949], [3.736, 7.984, 8.984], [8.067, 3.23, 14.305], [10.076, 10.184, 9.701], [4.227, 7.091, 6.577], [0.634, 2.072, 6.757], [2.06, 8.692, 7.059], [5.324, 5.114, 14.925], [9.037, 10.101, 15.408], [4.489, 6.576, 11.026], [7.555, 8.518, 12.46], [10.266, 2.756, 11.008], [7.022, 7.225, 14.659], [10.15, 5.696, 7.189], [6.752, 5.851, 15.442], [1.544, 3.213, 7.495], [5.978, 0.838, 9.336], [6.539, 0.26, 5.572], [0.088, 8.867, 8.891], [5.784, 6.479, 8.554], [7.687, 3.846, 7.702], [4.573, 2.698, 7.814], [3.896, 7.188, 12.404], [5.061, 7.366, 9.712], [0.469, 8.68, 7.309], [9.09, 5.178, 6.064], [6.177, 8.412, 10.212], [5.279, 3.87, 8.729], [5.038, 8.046, 13.166], [10.352, 9.984, 6.533], [2.286, 2.283, 11.587], [7.662, 8.593, 10.857], [9.738, 0.863, 8.664], [10.063, 3.982, 12.035], [5.798, 6.813, 6.947], [8.775, 5.76, 10.09], [4.536, 1.378, 8.77], [9.944, 0.983, 7.063], [3.575, 8.362, 7.395], [2.897, 4.561, 15.748], [6.461, 5.6, 6.118], [8.752, 3.596, 12.909], [6.073, 9.755, 6.788], [6.466, 9.926, 14.311], [9.519, 5.755, 8.682], [6.605, 8.215, 6.636], [3.15, 3.108, 7.154], [6.627, 10.364, 8.204], [1.504, 2.949, 9.082], [10.481, 7.232, 6.792], [5.397, 1.096, 22.889], [8.609, 7.6, 18.652], [1.895, 7.818, 24.279], [1.892, 9.072, 22.696], [7.133, 7.672, 20.782], [7.144, 5.233, 23.178], [3.419, 2.312, 17.391], [1.897, 6.346, 22.891], [7.143, 3.858, 24.649], [8.891, 9.074, 22.696], [10.645, 5.235, 23.179], [5.397, 2.566, 24.28], [3.633, 7.611, 20.797], [2.168, 3.591, 20.615], [10.773, 0.726, 19.156], [1.369, 2.297, 19.344], [8.894, 6.349, 22.889], [5.62, 2.19, 18.87], [7.691, 1.41, 17.297], [1.898, 3.82, 22.699], [2.725, 4.469, 18.824], [7.184, 10.249, 21.018], [3.768, 6.259, 19.281], [1.886, 8.659, 20.672], [10.668, 1.034, 15.327], [3.647, 1.418, 24.706], [3.644, 3.859, 24.657], [10.612, 7.773, 17.267], [8.819, 3.774, 20.581], [10.64, 1.42, 24.706], [3.647, 6.67, 24.707], [7.123, 5.021, 20.997], [1.812, 7.084, 19.14], [6.99, 6.275, 19.2], [11.1, 5.026, 17.52], [7.144, 9.11, 24.654], [8.895, 1.101, 22.88], [5.395, 6.348, 22.887], [3.584, 10.047, 21.056], [10.642, -0.016, 23.18], [5.344, 3.502, 20.586], [7.144, 6.667, 24.706], [10.645, 6.669, 24.705], [5.401, 9.073, 22.694], [5.392, 3.821, 22.698], [3.644, -0.016, 23.179], [8.743, 5.054, 19.03], [9.19, 2.045, 19.574], [1.894, 1.096, 22.896], [5.269, 8.93, 20.565], [5.396, 7.818, 24.278], [5.439, 0.937, 16.259], [3.645, 9.111, 24.648], [8.895, 2.568, 24.275], [7.266, 1.094, 19.431], [7.119, 2.5, 20.862], [8.895, 3.826, 22.693], [7.149, 1.417, 24.703], [8.894, 7.818, 24.28], [10.643, 3.861, 24.65], [7.147, -0.019, 23.178], [5.373, 7.501, 19.045], [3.72, 2.442, 20.86], [10.345, 6.368, 18.873], [8.77, 8.762, 20.636], [10.422, 7.614, 20.625], [1.895, 2.569, 24.283], [6.769, 5.934, 17.026], [3.646, 5.231, 23.183], [10.64, 9.111, 24.651], [10.669, 10.279, 20.992], [10.605, -0.028, 17.174], [5.08, 1.168, 12.814], [5.708, 3.551, 16.952], [0.954, 4.184, 12.859], [5.558, 10.236, 18.987], [0.553, 10.178, 13.783], [8.88, 10.065, 18.982], [2.108, 9.235, 13.749], [7.319, 9.326, 16.848], [3.688, 5.028, 21.056], [3.411, 7.053, 17.306], [1.662, 9.606, 18.941], [2.127, 8.319, 17.313], [7.804, 4.625, 15.086], [7.378, 0.63, 15.65], [5.405, 4.889, 19.033], [2.611, 8.155, 12.214], [4.401, 0.744, 17.739], [1.468, 2.075, 14.212], [10.7, 4.679, 20.869], [1.886, 3.732, 17.205], [9.09, 9.135, 17.247], [3.302, 9.866, 17.134], [1.953, 8.325, 15.394], [0.719, 2.398, 16.736], [3.354, -0.044, 13.942]]}, "run_times": ["melt and quench of 2 cells with the learned potential PET-MAD, 64 runs (169 atoms): 2,205 to 4,944 s each on 4 vCPUs (AMD EPYC, Intel Xeon).", "r²SCAN relaxation, 128 runs (169 atoms): 111 to 1,099 s each on 16 vCPUs (AMD EPYC, Intel Xeon).", "HSE06 single point, 4 runs (169 atoms): 455 to 618 s each on 16 vCPUs (AMD EPYC)."]}